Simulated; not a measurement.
{"formula": "ThRu4Sb12", "space_group": "Im-3", "property": "Bader charges", "method": {"name": "r²SCAN, with Bader's analysis of the density", "program": "our DFT code", "known_error": "In our tests on over 100 crystals, our DFT code's and VASP's mean charges of an element differed by 0.01 e in the median, and by about 0.3 e at most, in perchlorates, where our DFT code's match a calculation with all the electrons."}, "notes": ["A Bader charge is not an oxidation state: in a salt it's usually smaller, and in an alloy it also counts how the atoms share the space.", "Our own script averages the atoms' charges, and gives any maximum of the density on a bond between two like atoms of a non-metal or metalloid to those atoms.", "The values leave out spin–orbit coupling."], "caution": "The crystal's structure or ground state is in some doubt; see the notes after the results.", "structure": {"cell": {"a": 9.317}, "sites": [["Th", "2a", 0, 0, 0], ["Ru", "8c", 0.25, 0.25, 0.25], ["Sb", "24g", 0, 0.1573, 0.339]], "relaxed_in": "r²SCAN", "starting_structure": "a calculated one from the Alexandria database"}, "values": {"mean_charges_e": {"Th": 1.82, "Ru": -0.55, "Sb": 0.03}, "mean_basin_volumes_Å3": {"Th": 25.0, "Ru": 19.1, "Sb": 25.2}}, "ground_state": {"method": "r²SCAN", "program": "our DFT code", "energy_above_hull_meV_per_atom": 0, "magnetic_order": "none"}, "notes_on_the_results": {"notes": ["The remaining notes are on the crystal's structure and ground state.", "In r²SCAN, a gap as narrow as this crystal's is often half the real one, or less."]}, "run_times": {"this_property": ["Our DFT code, r²SCAN single point with Bader charges (17 atoms, 5×5×5 k-mesh): 74 s on 4 vCPUs (Intel Xeon)."]}}